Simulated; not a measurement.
{"formula": "SnSb2Te4", "space_group": "R-3m", "property": "electric field gradients and quadrupole couplings", "method": {"name": "r²SCAN+rVV10", "program": "dft", "known_error": "These runs use's own PAW data, which differ from the ground state's."}, "notes": ["The gradients are for atoms at rest. Vzz is the tensor's principal value of largest size. A coupling is the size of eQVzz/h, for the isotope's tabulated quadrupole moment Q (Stone, IAEA, INDC(NDS)-0833, 2021). A site's number counts its element's sites in the structure's order.", "Spin–orbit coupling is left out, which can move the gradients at and beside Sn, Sb and Te. In our tests it moved some heavy elements' by next to nothing, and Bi's in Bi₂Se₃ by over half.", "The remaining notes are on the crystal's structure and ground state.", "Without spin–orbit coupling, a narrow gap in r²SCAN+rVV10 of a compound of Sb, Te, Hg or Tl can be too wide as well as too narrow.", "With spin–orbit coupling a gap in r²SCAN+rVV10 is usually too narrow, so it needn't be nearer the real one than the gap without."], "structure": {"cell": {"a": 4.337, "c": 41.914}, "sites": [["Sn", "3a", 0, 0, 0], ["Sb", "6c", 0, 0, 0.4254], ["Te", "6c", 0, 0, 0.1317], ["Te", "6c", 0, 0, 0.2884]], "relaxed_in": "r²SCAN+rVV10", "starting_structure": "a calculated one from the Materials Project"}, "values": {"sites": {"Sn": {"Vzz_1e21_V_per_m2": 0.33, "asymmetry": 0.0}, "Sb": {"Vzz_1e21_V_per_m2": -0.44, "asymmetry": 0.0, "Vzz_axis": "along c", "isotope": "121Sb", "quadrupole_coupling_size_MHz": 5.78, "highest_NQR_line_MHz": 1.74}, "Te1": {"Vzz_1e21_V_per_m2": -6.59, "asymmetry": 0.0}, "Te2": {"Vzz_1e21_V_per_m2": 8.62, "asymmetry": 0.0}}}, "ground_state": {"method": "r²SCAN+rVV10", "program": "dft", "energy_above_hull_meV_per_atom": 1, "magnetic_order": "none"}, "notes_on_the_results": {"notes": ["By Löwdin's projections in the DFT code, Sb's p orbital along the axis of Vzz holds 0.92 electrons, and the two across it 0.92 each on average. These counts move charge from anions to cations, so they compare only between sites with like neighbours, and to about 0.03 electron. In our tests an imbalance of under 0.2 electron followed the gradient poorly."]}, "run_times": {"this_property": ["r²SCAN+rVV10 single point with electric field gradients (7 atoms, 2,000 k-points): 70 s on 4 vCPUs (Intel Xeon).", "r²SCAN+rVV10 single point with electric field gradients on a coarser k-mesh as a check (7 atoms, 1,024 k-points): 36 s on 4 vCPUs (Intel Xeon).", "r²SCAN+rVV10 single point (7 atoms, 196 k-points): 25 s on 4 vCPUs (Intel Xeon).", "Together these used 8.7 vCPU-minutes."]}}